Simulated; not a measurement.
{"formula": "Ca3ZrSi2O9", "space_group": "P2_1/c", "property": "relaxed structure and ground state", "method": {"name": "revPBE", "program": "dft", "in_general": "The crystal is relaxed with density functional theory in a plane-wave PAW code, using revPBE, a GGA functional, with spin. DFT starts from a learned potential's guess (PET-MAD or PET-OMat) where that lies near the starting structure, and from the starting structure too where the guess goes far. A few collinear magnetic orders are tried wherever a moment survives, and the relaxation keeps the starting symmetry unless such an order lowers it. All this is at 0 K, for perfectly ordered crystals, without zero-point energy, spin–orbit coupling, a Hubbard U or long-range dispersion forces."}, "values": {"volume_Å3_per_atom": 13.75, "density_g_per_cm3": 3.31, "formation_energy_eV_per_atom": -2.975, "band_gap_eV": 4.62, "least_direct_gap_eV": 4.67, "magnetic_order": "none"}, "structure": {"cell": {"a": 7.492, "b": 10.392, "c": 10.598, "beta": 91.28}, "sites": [["Ca", "4e", 0.1188, 0.1743, 0.0885], ["Ca", "4e", 0.3631, 0.0771, 0.3861], ["Ca", "4e", 0.3718, 0.6966, 0.4022], ["Zr", "4e", 0.1237, 0.561, 0.1154], ["Si", "4e", 0.1672, 0.625, 0.6818], ["Si", "4e", 0.4025, 0.1368, 0.8096], ["O", "4e", 0.0847, 0.0021, 0.2515], ["O", "4e", 0.0938, 0.1097, 0.5097], ["O", "4e", 0.1085, 0.7349, 0.2414], ["O", "4e", 0.1411, 0.6211, 0.5298], ["O", "4e", 0.3046, 0.4962, 0.2627], ["O", "4e", 0.34, 0.6062, 0.0172], ["O", "4e", 0.3581, 0.2338, 0.2256], ["O", "4e", 0.38, 0.1688, 0.9586], ["O", "4e", 0.3832, 0.6058, 0.7252]], "relaxed_in": "revPBE", "starting_structure": "a measured one from the Crystallography Open Database", "before_relaxation": {"space_group": "P2_1/c", "cell": {"a": 7.36, "b": 10.177, "c": 10.451, "beta": 90.87}, "sites": [["Ca", "4e", 0.1198, 0.1744, 0.0884], ["Ca", "4e", 0.3699, 0.0807, 0.3845], ["Ca", "4e", 0.3753, 0.693, 0.4006], ["Zr", "4e", 0.1245, 0.5629, 0.1148], ["Si", "4e", 0.166, 0.624, 0.6811], ["Si", "4e", 0.4, 0.135, 0.8074], ["O", "4e", 0.0825, 0.0033, 0.2541], ["O", "4e", 0.0976, 0.1113, 0.5056], ["O", "4e", 0.1069, 0.7366, 0.2432], ["O", "4e", 0.1391, 0.6206, 0.531], ["O", "4e", 0.3119, 0.501, 0.2603], ["O", "4e", 0.3404, 0.609, 0.0117], ["O", "4e", 0.3557, 0.2356, 0.2253], ["O", "4e", 0.3791, 0.1636, 0.9566], ["O", "4e", 0.3824, 0.6058, 0.7243]]}}, "measured": ["Measured at an unlisted temperature: a = 7.360 Å, b = 10.177 Å, c = 10.451 Å and β = 90.87° (Journal of Solid State Chemistry, 1995; COD 9012205). The relaxed volume is 5.4% larger. In the measured cell, the relaxed fractional coordinates put every atom within 0.08 Å of its measured place."], "notes_on_the_results": {"notes": ["Relaxed Ca₃ZrSi₂O₉: space group P2_1/c, 60 atoms in the primitive cell, 13.75 Å³ per atom, 3.31 g/cm³", "Neighbours: Ca1 has 7 O (6 at 2.36 to 2.59 and 1 at 3.14 Å). Ca2 has 8 O (7 at 2.35 to 2.75 and 1 at 3.09 Å) and 1 Si at 3.10 Å. Ca3 has 7 O at 2.35 to 2.78 Å. Zr has 6 O at 2.00 to 2.25 Å [ZrO₆ octahedron, uneven bonds, angles 78 to 104°]. Si1 and Si2 have 4 O at 1.62 to 1.69 Å [SiO₄ tetrahedron, angles 99 to 116°]. O1 and O3 have 1 Si at 1.64 to 1.65 Å, 1 Zr at 2.21 to 2.25 Å (Si–O–Zr 118 to 142°) and 2 Ca at 2.50 to 2.62 Å. O2 has 2 Zr at 2.11 and 2.14 Å (102° apart) and 2 Ca at 2.40 and 2.45 Å. O4 has 1 Si at 1.62 Å and 3 Ca (1 at 2.35, 1 at 2.36 and 1 at 3.14 Å). O5 has 1 Si at 1.64 Å, 1 Zr at 2.15 Å (Si–O–Zr 139°) and 2 Ca at 2.60 and 3.09 Å. O6 has 1 Zr at 2.00 Å and 3 Ca (1 at 2.37, 1 at 2.40 and 1 at 2.45 Å). O7 has 1 Si at 1.64 Å and 3 Ca (1 at 2.35, 1 at 2.36 and 1 at 2.49 Å). O8 has 1 Si at 1.63 Å and 3 Ca (1 at 2.37, 1 at 2.42 and 1 at 2.75 Å). O9 has 2 Si at 1.68 and 1.69 Å (146° apart) and 2 Ca at 2.56 and 2.78 Å. The shortest Si–Si distance is 3.23 Å, Zr–Zr 3.29 Å, Zr–Si 3.35 Å, Ca–Zr 3.37 Å and Ca–Ca 3.52 Å.", "Formation energy: −2.975 eV per atom, from fcc Ca (space group Fm-3m), hcp Zr (space group P6_3/mmc), Si (space group Fd-3m) and O₂ molecules.", "Magnetism: no moments survive from a start with parallel spins.", "Band gap (revPBE): 4.62 eV, indirect, from a point near k = (0.5, 0.25, 0) to Γ. The least direct gap is 4.67 eV, at a point near k = (0.5, 0.33, 0). Here k is in the reciprocal axes of the conventional cell."]}, "run_times": {"this_calculation": ["The learned potential PET-MAD, first guess at the structure, which DFT may not use (60 atoms): 19 s on 4 vCPUs (AMD EPYC).", "revPBE single point, 2 runs (60 atoms): 22 s (12 k-points, spin-polarised) and 24 s (54 k-points) on 16 vCPUs.", "revPBE relaxation (60 atoms, 12 k-points, 8 steps): 70 s on 16 vCPUs (Intel Xeon).", "revPBE single point with band energies, 2 runs (60 atoms, 12 k-points): 15 s (bands at 15 k-points) and 62 s (bands at 60 k-points) on 16 vCPUs (AMD EPYC).", "Together these used 53 vCPU-minutes."]}}